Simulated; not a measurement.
{"formula": "PtRhF6", "space_group": "C2", "property": "band gap", "method": {"name": "HSE06, without phonons or spin–orbit coupling", "program": "dft", "known_error": "In our one test on a magnet of a 4d or 5d metal HSE06's gap was about 2 eV wider than the measured one, and in 44 magnetic insulators of 3d metals it missed by 0.7 eV on average."}, "notes": ["Whether the gap is direct is judged in the zone of the magnetic cell, which is twice as large as the crystal's primitive cell and folds its bands.", "Spin–orbit coupling, which is left out, may change this gap.", "The remaining notes are on the crystal's structure and ground state.", "The magnetic orders were compared without spin–orbit coupling, which is strong on Pt, and can change which is lowest.", "r²SCAN can choose the wrong magnetic order, or give one to a crystal that really has none."], "caution": "The crystal's structure or ground state is in some doubt; see the notes after the results.", "structure": {"cell": {"a": 4.965, "b": 8.363, "c": 4.716, "beta": 94.36}, "sites": [["Pt", "2a", 0, 0, 0], ["Rh", "2b", 0, 0.6687, 0.5], ["F", "4c", 0.1463, 0.5045, 0.2641], ["F", "4c", 0.1578, 0.1741, 0.2512], ["F", "4c", 0.1701, 0.8318, 0.2514]], "relaxed_in": "r²SCAN", "starting_structure": "a calculated one from the Alexandria database"}, "values": {"band_gap_eV": 2.2, "gap_type": "indirect", "least_direct_gap_eV": 2.41, "band_gap_with_spin_orbit_eV": null, "sizes_of_the_largest_moments_within_atomic_spheres_μB": {"Pt": 0.55}}, "ground_state": {"method": "r²SCAN", "program": "dft", "energy_above_hull_meV_per_atom": 37, "band_gap_eV": 0.69, "band_gap_with_spin_orbit_eV": 0.6, "magnetic_order": "antiferromagnetic", "kind_of_order_is_decided_in_this_method": false}, "notes_on_the_results": {"notes": ["HSE06 with spin–orbit coupling isn't set up here for magnets. The change that the coupling makes in r²SCAN would leave a gap of 2.11 eV, but what it does to this partly filled shell there needn't hold in HSE06.", "The remaining notes are on the crystal's structure and ground state.", "The crystal's relaxation began in space group P312 with 8 atoms in the primitive cell, and didn't keep that symmetry.", "The magnetic order is undecided, since the states that were compared may fill their orbitals differently.", "Against the structure on which the magnetic orders were first compared, the lowest one's relaxation strains the crystal by up to 4.7% and shifts atoms by up to 0.09 Å."]}, "run_times": {"this_property": ["HSE06 single point with band energies (16 atoms, 36 k-points, bands at 8 k-points, spin-polarised): 58 s on 16 vCPUs (AMD EPYC)."]}}